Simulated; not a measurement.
{"formula": "Sr2Pd4Zn3Ge", "space_group": "P-4m2", "property": "optical response and colour of a metal", "method": {"name": "r²SCAN", "program": "dft", "known_error": "In our tests on 21 metals, its reflectance near 633 nm missed the measured one by 4 percentage points in the median, but by 19 to 28 in copper, TiN and AuAl₂, and in an earlier test by 38 in VN."}, "notes": ["The spectrum is that of independent particles, without local fields or spin–orbit coupling. The free electrons' damping isn't calculated, but taken as 0.1 eV. The transitions between bands are smeared by 0.1 eV, and their lifetimes, which would smooth peaks and dips, are left out.", "A reflectance is a flat surface's at normal incidence, and the colour is that of its mirror reflection in daylight. They and ε are means over polarisations. The film is free-standing and has that mean ε, and the sunlight is AM1.5G. The sphere is far smaller than the wavelength, and a value for a range is a mean over photon energy.", "The lowest plasmon is taken as the first energy at which ε₁ rises through zero with an ε₂ under 2, or under 5 if that zero is sharp. The strongest peak of energy loss can lie far higher. Over 8 eV ε₁ often grazes zero, so the plasmon can be many eV wide, and another zero could have counted. Its energy hasn't been tested against measurement."], "structure": {"cell": {"a": 4.422, "c": 10.072}, "sites": [["Sr", "2g", 0, 0.5, 0.246], ["Pd", "1a", 0, 0, 0], ["Pd", "1b", 0.5, 0.5, 0], ["Pd", "2g", 0, 0.5, 0.6195], ["Zn", "1c", 0.5, 0.5, 0.5], ["Zn", "2g", 0, 0.5, 0.8722], ["Ge", "1d", 0, 0, 0.5]], "relaxed_in": "r²SCAN", "starting_structure": "a calculated one from the Alexandria database"}, "values": {"unscreened_plasma_energy_of_free_electrons_eV": 4.17, "least_unscreened_plasma_energy_over_polarisations_eV": 2.72, "polarisation_of_plasmon_and_onset": "across c", "lowest_plasmon_eV": 11.14, "interband_onset_eV": null, "reflectance_percent": {"450 nm": 56, "550 nm": 62, "633 nm": 67, "650 nm": 68}, "permittivity_at_633_nm": {"ε1": -10, "ε2": 13}, "interband_ε2": {"0.5 eV": 68, "0.75 eV": 53, "1 eV": 40, "1.25 eV": 27, "1.5 eV": 20, "2 eV": 12, "3 eV": 6.5, "5 eV": 4.5}, "plasmonic_quality_−ε1/ε2_at_633_nm": 0.82, "colour_CIELAB": {"L*": 83, "a*": 0, "b*": 7, "C*": 7}, "sunlight_absorbed_by_an_opaque_piece_percent": 33, "daylight_through_a_10_nm_film_percent": 35, "width_of_hyperbolic_range_eV": 0.0, "absorption_of_a_small_sphere_in_water_um2_per_um3": {"400 to 700 nm": 29, "700 to 1350 nm": 4.8}, "mean_interband_ε2_from_800_to_2500_nm": 40}, "ground_state": {"method": "r²SCAN", "program": "dft", "energy_above_hull_meV_per_atom": 72, "magnetic_order": "none"}, "notes_on_the_results": {"notes": ["The free electrons' plasma energy is 4.17 eV (4.7 across c and 2.7 along c). The plasmon is given for light polarised across c, where the crystal conducts best. That polarisation's ε₁ first rises through zero at 5.29 eV, but with an ε₂ of 3.6 that is too damped to count as a plasmon. With such a loss a zero counts only if its width is under a fifth of its energy, and this one's width is 3.50 eV. The lowest zero that is sharp, or has little loss, is the plasmon at 11.14 eV.", "For light polarised across c, the ε₂ of the transitions between bands is already over 1 at 0.3 eV, the lowest energy that is looked at, so no onset is given. A clear window, in which it stays under 1 just above the plasmon, is looked for only where the plasmon lies under 5 eV.", "The absorption of a small sphere of it in water has no strong, clear peak between 0.5 and 5 eV, but rises to 78 μm² per μm³ by 5 eV. The sphere's plasmon needs ε₁ near −3.5 and a small ε₂.", "From 6.48 eV to 7.41 eV, ε₁ is negative for one polarisation and positive for another, and that is the widest of several such stretches. But to count as hyperbolic it has to be larger in size than ε₂ in both, and no such range is 0.05 eV wide. Within that stretch it comes nearest at 7.13 eV, where ε is 0.33 + 3.1i across c and −0.31 + 2.7i along c."]}, "run_times": {"this_property": ["r²SCAN single point with independent-particle optics (10 atoms, 294 k-points, 147-point k-mesh for the optics, 160 bands, k·p interpolation between the k-points): 99 s on 4 vCPUs (Intel Xeon)."]}}